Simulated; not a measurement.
{"formula": "Y3ScO6", "space_group": "Cmc2_1", "property": "effective masses", "method": {"name": "r²SCAN without spin–orbit coupling or phonons, as the bare bands' conductivity masses, averaged over each edge's carriers at 300 K", "program": "The DFT code and BoltzTraP2 26.3.1"}, "notes": ["A carrier's mass is the harmonic mean over directions.", "The distance to the next band is the least at one k-point, among the states within 0.1 eV of the edge.", "Coordinates of k are in the reciprocal axes of the conventional cell.", "The remaining notes are on the crystal's structure and ground state.", "The gap in r²SCAN is typically 20 to 30% too narrow, by our tests."], "caution": "Some of these results are doubtful; see the notes after them.", "structure": {"cell": {"a": 8.909, "b": 10.938, "c": 5.533}, "sites": [["Y", "4a", 0, 0.1028, 0], ["Y", "8b", 0.1998, 0.3874, 0.053], ["Sc", "4a", 0, 0.3388, 0.57], ["O", "4a", 0, 0.2775, 0.2254], ["O", "4a", 0, 0.4825, 0.8346], ["O", "8b", 0.1557, 0.2477, 0.7494], ["O", "8b", 0.1608, 0.0147, 0.2743]], "relaxed_in": "r²SCAN", "starting_structure": "a calculated one from the Alexandria database"}, "values": {"electron_mass_mₑ": 4.0, "electron_masses_by_direction_mₑ": {"along c": 2.8, "along b": 3.9, "along a": 7.7}, "electron_density_of_states_mass_mₑ": 5.1, "effective_density_of_conduction_states_at_300_K_per_cm3": 2.9e+20, "conduction_bottom_at": "near k = (0.13, 1, 0)", "distance_to_the_next_conduction_band_eV": 0.52, "hole_mass_mₑ": 2.6, "hole_masses_by_direction_mₑ": {"along c": 0.98, "along b": 12, "along a": 16}, "hole_density_of_states_mass_mₑ": 6.1, "effective_density_of_valence_states_at_300_K_per_cm3": 3.7e+20, "valence_top_at": "near k = (0.13, 1, 0)", "distance_to_the_next_valence_band_eV": 0.06}, "ground_state": {"method": "r²SCAN", "program": "dft", "energy_above_hull_meV_per_atom": 66, "magnetic_order": "none"}, "notes_on_the_results": {"notes": ["The remaining notes are on the crystal's structure and ground state.", "The crystal lies 66 meV per atom above another structure of this formula, one built by analogy with a form of Ho₃ScO₆, in space group R-3."], "on_the_method": {"known_error": "We have no test on bands as narrow as its electrons', whose masses depend strongly on the functional, and whose real carriers often hop as small polarons, while in our tests the holes' masses of nine semiconductors were 13% off HSE06's."}}, "run_times": {"this_property": ["r²SCAN single point with band energies, 5 runs (20 atoms, 36 k-points): from 10 s (bands at 45 k-points) to 36 s (bands at 320 k-points) on 16 vCPUs (AMD EPYC), summing to 2.3 min.", "r²SCAN single point with band energies (20 atoms, 36 k-points, bands at 2 k-points): 12 s on 4 vCPUs (AMD EPYC).", "BoltzTraP2, band interpolation and Boltzmann transport (20 atoms, 7 bands, 512 irreducible k-points): 6 s on 4 vCPUs (AMD EPYC).", "Together these used 38 vCPU-minutes."]}}